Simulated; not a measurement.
{"formula": "SrMg2V2O8", "space_group": "I4_1cd", "property": "large polarons", "method": {"name": "r²SCAN, by Fröhlich's model and Feynman's solution of it, from the band masses, the Born charges and the vibrations at Γ", "program": "dft", "known_error": "In our tests on six simple semiconductors and halides, the electrons' coupling lay within 20% of the value that follows from measurements in five (listed by Devreese, arXiv:cond-mat/0004497) and was half of it in CuCl (whose measured phonon we took from memory), and holes, edges of d or f bands and compounds of Pb, Bi or Po weren't tested."}, "notes": ["Masses are in electron masses, at the polar phonons' energy from each band edge, and α is the Fröhlich coupling. The model leaves out short-range forces, which can trap a carrier whatever its α.", "Here k is in the reciprocal vectors of the cell that is given.", "The remaining notes are on the crystal's structure and ground state.", "In our tests on thirteen oxides of pentavalent V, the gap in r²SCAN was from 13% narrower than the measured one to 30% wider, and more often wider."], "structure": {"cell": {"a": 12.23, "c": 8.446}, "sites": [["Sr", "8a", 0, 0, 0], ["Mg", "16b", 0.1662, 0.1688, 0.2825], ["V", "16b", 0.0807, 0.2604, 0.9129], ["O", "16b", 0.001, 0.1723, 0.3165], ["O", "16b", 0.0024, 0.3538, 0.5032], ["O", "16b", 0.157, 0.1821, 0.043], ["O", "16b", 0.16, 0.3305, 0.7763]], "relaxed_in": "r²SCAN", "starting_structure": "a calculated one from the Materials Cloud three-dimensional crystals database, as copied in the data set Massive Atomic Diversity"}, "values": {"electron_frohlich_coupling": 8.93, "electron_polaron_binding_meV": null, "electron_polaron_mass_m_e": null, "hole_frohlich_coupling": 9.69, "hole_polaron_binding_meV": null, "hole_polaron_mass_m_e": null, "mean_longitudinal_polar_phonon_meV": 49}, "ground_state": {"method": "r²SCAN", "program": "dft", "energy_above_hull_meV_per_atom": 0, "magnetic_order": "none"}, "notes_on_the_results": {"notes": ["ε∞ is 3.55 and ε₀ is 12.5, and 1/ε∞ − 1/ε₀, as a mean over directions, is 0.202. The longitudinal polar modes that screen most lie between 14 and 117 meV. One mean stands for them only roughly.", "Electrons, at Γ: the conductivity mass is 8.6, and α uses ⟨√m⟩² = 5.9, over 2 bands. Summed over the polar modes, α is 8.93, and with a mean phonon of 49 meV the length √(ħ/2mω) is 3.6 Å. The polaron is bound by 556 meV, and its mass is 550. The bands' mixing, which is left out, would make the polaron heavier. By direction and band, the masses run from about 4.0 to 17 or more, so one mass stands for them only roughly. The polaron's binding and mass count as no value, since so strongly coupled a carrier may well trap itself and hop, which a large polaron's model doesn't describe. Many carriers would lie further from the edge than the band was followed, so the conductivity mass and the polaron's mass are rough.", "Holes, at the zone-boundary point k = (0.5, 0.5, 0): the conductivity mass is 8.6, and α uses ⟨√m⟩² = 7.0, over 2 bands. Summed over the polar modes, α is 9.69, and with a mean phonon of 49 meV the length √(ħ/2mω) is 3.3 Å. The polaron is bound by 633 meV, and its mass is 1300. With the band's anisotropy, the coupling adds to the polaron's mass, to first order, as α = 12.40 would in a round band. The bands' mixing, which is left out, would make the polaron heavier. By direction and band, the masses run from about 2.1 to 31 or more, so one mass stands for them only roughly. The polaron's binding and mass count as no value, since so strongly coupled a carrier may well trap itself and hop, which a large polaron's model doesn't describe.", "Each band within 0.12 eV of an edge is calculated out to 0.4 Å⁻¹ from it, and interpolated smoothly between the calculated directions. The conductivity mass is from the carriers' mean squared speed in those bands, by Boltzmann's weights. Their kT is set to two fifths of the phonons' energy, so that a parabolic band's current would be carried at that energy.", "For the coupling and the range of masses, a band is taken as a parabola in each direction, which understates α and the polaron's mass where it flattens further out. Where it doesn't reach the phonons' energy, the parabola is fitted where it comes nearest to that, and is rough. In the coupling, a split-off band counts by its Boltzmann factor at 300 K, or is left out if it's over 0.04 eV away and flat in some direction. A polaron's mass is the conductivity mass times the factor that Feynman's whole solution gives for the ellipsoid that best fits its band."]}, "run_times": {"this_property": ["r²SCAN DFPT Γ-point phonons, permittivity and Born charges with their ground state (52 atoms, 3×3×3 k-mesh, further k-points of its own for the field's response): 4.2 min on 16 vCPUs (AMD EPYC).", "r²SCAN single point with band energies, 2 runs (52 atoms, 3×3×3 k-mesh): 36 s (bands at 42 k-points) and 63 s (bands at 49 k-points) on 16 vCPUs (AMD EPYC).", "Together these used 93 vCPU-minutes."]}}